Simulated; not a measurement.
{"title": "The residual resistivity of Al (fcc) with Rh on sites of Al, 2.9 for each 100 of all its sites", "composition, at.%": {"Al": 97.1, "Rh": 2.9}, "the perfect crystal": "Al (fcc), Fm-3m (225)", "series": ["The residual resistivity of Al (fcc) with Rh on sites of Al", "The residual resistivity of Al (fcc) with defects, about 3 for each 100 of all the crystal's sites", "The residual resistivity of metals with Rh on sites of the host, about 3 for each 100 of all the crystal's sites"], "method": "The Kubo–Greenwood formula, summed by our own script on the levels and velocities of plane-wave PAW DFT in VASP 6.6.1, in r²SCAN, PBEsol and LDA, all on structures that PBEsol relaxed at 400 eV on 2×2×2 k-points. Each method has one self-consistent run on each cell, on 8 other inequivalent k-points, at 400 eV, with a Gaussian smearing of 0.1 eV and the PBE PAW datasets Al and Rh. The runs have no spin, and no moments were tried. A periodic cell conducts perfectly by itself, so each one's conductivity, as a mean over directions, was summed with an added scattering rate η of 0.1 to 0.5 eV (a Lorentzian's half width), and fitted to 1/(ρ + aη) + cη. The result is the cells' mean ρ, and the extrapolation is our own. The atoms are at rest, so it leaves out phonons, as well as grain boundaries, surfaces, spin–orbit coupling and localisation beyond the cell.", "structures found by": "Three supercells of different shapes each had 208 Al sites. In each, 6 random Al atoms were replaced by Rh. Each cell was shaken and relaxed on the learned potential PET-MAD, and PBEsol then relaxed its atoms and its cell. The disorder is frozen in, and wasn't annealed. We didn't calculate whether the crystal would hold so much, or would hold it in this form, so a real film may instead have other defects, clusters or a second phase.", "our tests": "We compared about 680 of our results with about 3 defects for each 100 sites, in PBEsol, with the dilute limit by another method and program, which they needn't match exactly. In hosts with ample carriers, about 530 defects with no spin gave a median of 0.99 times that limit, with four fifths between 0.78 and 1.22 times, and all between 0.3 and 2.5. Another 70 weak scatterers, whose limit is under 5 µΩ·cm, gave 0.8 to 2.3 times, and 34 that were run with spin 0.2 to 1.9. In semimetals and other hosts with few carriers, 46 gave 0.1 to 3.3 times. That leaves out the cases that we call unresolved and ten whose guests lay in another place, and no larger amount was compared. The functionals share these errors, so their spread is no bound on them.", "lab check": "This method narrowly passed its lab check on crystals. r²SCAN (or PBEsol, for three with moments) was off by a factor of 1.32 on average, where our limit for passing is 1.35, against the measured residual resistivities of 21 crystals with 2 to 26% of vacancies or solutes. It gave 0.6 to 1.3 times the measured value, but 3.5 times for one nitride whose perfect crystal is unstable. It put in the right order all ten pairs that differ only in amount, and whose measured values differ by over 20%. None had interstitials or exchanged atoms, and none was of NiAl, TiN, Ru, Mo, Rh or Ir.", "results": {"r²SCAN": {"the residual resistivity, in µΩ·cm": 9.9, "the same from each cell alone, µΩ·cm": [10.3, 10.9, 8.6], "the same from η of 0.2 to 0.6 eV, µΩ·cm": 10.9, "the same for the perfect crystal, which should give zero, µΩ·cm": 0.0, "states at the Fermi level, per eV and atom": 0.35, "the perfect crystal's states there": 0.41}, "PBEsol": {"the residual resistivity, in µΩ·cm": 9.6, "the same from each cell alone, µΩ·cm": [10.5, 10.2, 8.1], "the same from η of 0.2 to 0.6 eV, µΩ·cm": 10.4, "the same for the perfect crystal, which should give zero, µΩ·cm": 0.1, "states at the Fermi level, per eV and atom": 0.39, "the perfect crystal's states there": 0.43}, "LDA": {"the residual resistivity, in µΩ·cm": 9.4, "the same from each cell alone, µΩ·cm": [10.4, 9.9, 7.9], "the same from η of 0.2 to 0.6 eV, µΩ·cm": 10.2, "the same for the perfect crystal, which should give zero, µΩ·cm": 0.1, "states at the Fermi level, per eV and atom": 0.39, "the perfect crystal's states there": 0.42}}, "the methods' range, as % of their mean": 5, "the resistivity over the number of defects for each 100 of all the sites, µΩ·cm": {"r²SCAN": 3.4, "PBEsol": 3.3, "LDA": 3.3}, "each element's rough share of the states at the Fermi level within the atoms' spheres, in r²SCAN, %": {"Al": 83, "Rh": 17}, "the relaxed cells, in PBEsol": {"density, g/cm³": 3.04, "the perfect crystal's density, g/cm³": 2.76, "swelling over the perfect crystal with as many sites, % by volume (unsure by 0.5 points or more)": -1.6, "the largest principal strain of any cell against the perfect crystal, at equal volumes, % (unsure by up to 2 points)": 0.7, "rms move of the atoms from their sites, Å": 0.06, "shortest and typical distance from an atom of the first element to the nearest of the second, Å": {"Rh–Rh": [3.07, 4.36], "Rh–Al": [2.64, 2.7], "Al–Al": [2.64, 2.8]}}, "the first cell": {"vectors, Å": [[3.991, -10.008, 10.051], [3.963, -7.967, -12.01], [13.942, 6.001, 0.007]], "atoms, Å": [["Al", 17.89, -4.0, -10.02], ["Al", 17.9, -5.95, -8.07], ["Al", 17.91, -7.95, -6.02], ["Al", 15.93, -11.97, -3.97], ["Al", 17.91, -9.99, -3.97], ["Al", 19.91, -7.99, -3.98], ["Al", 15.93, -14.05, -1.99], ["Al", 17.91, -12.04, -1.96], ["Al", 19.92, -10.0, -1.96], ["Al", 11.86, -6.01, -10.0], ["Al", 13.94, -4.05, -10.03], ["Al", 15.92, -1.97, -10.02], ["Al", 9.91, -9.96, -8.04], ["Al", 11.92, -7.97, -8.03], ["Al", 13.97, -5.97, -8.04], ["Al", 15.92, -4.02, -8.06], ["Al", 9.93, -11.96, -6.0], ["Al", 11.95, -9.97, -6.01], ["Al", 13.94, -7.96, -6.02], ["Al", 15.92, -5.98, -5.98], ["Al", 17.88, -3.98, -6.01], ["Al", 9.96, -13.99, -3.96], ["Al", 11.94, -11.97, -3.98], ["Al", 13.93, -9.97, -3.99], ["Al", 15.92, -7.98, -3.99], ["Al", 17.92, -5.99, -3.98], ["Al", 9.98, -16.02, -1.97], ["Al", 11.96, -13.94, -1.98], ["Al", 13.96, -11.99, -1.99], ["Al", 15.93, -9.99, -1.97], ["Al", 17.92, -7.99, -1.97], ["Al", 15.93, -12.01, 0.04], ["Al", 17.92, -9.99, 0.04], ["Al", 19.92, -8.0, 0.05], ["Al", 6.12, -8.05, -10.07], ["Al", 7.95, -5.98, -10.07], ["Al", 9.93, -4.0, -10.03], ["Al", 5.97, -9.97, -8.05], ["Al", 7.95, -8.04, -8.01], ["Al", 9.89, -6.01, -8.04], ["Al", 11.95, -4.0, -8.02], ["Al", 13.96, -2.0, -8.0], ["Al", 15.93, 0.02, -8.02], ["Al", 5.97, -11.96, -6.02], ["Al", 7.95, -9.97, -5.95], ["Al", 9.94, -7.99, -6.01], ["Al", 11.93, -5.98, -6.01], ["Al", 13.96, -3.96, -6.01], ["Al", 15.93, -1.93, -5.96], ["Al", 7.94, -11.98, -3.98], ["Al", 9.95, -9.98, -3.97], ["Al", 11.94, -7.97, -3.99], ["Al", 13.93, -5.97, -3.99], ["Al", 15.93, -3.99, -3.99], ["Al", 7.96, -13.99, -1.97], ["Al", 9.95, -11.97, -1.97], ["Al", 11.95, -9.97, -1.97], ["Al", 13.94, -7.98, -1.97], ["Al", 15.93, -5.98, -1.98], ["Al", 17.9, -3.97, -1.99], ["Al", 8.01, -16.03, 0.01], ["Al", 9.97, -14.0, 0.02], ["Al", 11.96, -11.98, 0.04], ["Al", 13.95, -9.99, 0.05], ["Al", 15.94, -7.98, 0.05], ["Al", 17.92, -5.99, 0.04], ["Al", 13.94, -11.99, 2.06], ["Al", 15.94, -10.0, 2.06], ["Al", 17.93, -8.02, 2.07], ["Al", 3.98, -8.0, -8.03], ["Al", 6.0, -6.03, -8.04], ["Al", 7.95, -3.97, -7.99], ["Al", 5.95, -7.98, -6.0], ["Al", 7.95, -5.96, -5.98], ["Al", 9.95, -3.97, -5.99], ["Al", 11.96, -1.96, -5.97], ["Al", 13.99, 0.02, -5.94], ["Al", 5.95, -9.97, -3.99], ["Al", 7.96, -7.96, -3.98], ["Al", 9.96, -5.96, -3.99], ["Al", 11.94, -3.95, -3.98], ["Al", 13.98, -1.91, -3.98], ["Al", 5.97, -11.98, -1.97], ["Al", 7.95, -9.99, -1.97], ["Al", 9.95, -7.97, -1.98], ["Al", 11.94, -5.97, -1.97], ["Al", 13.95, -3.95, -1.99], ["Al", 15.92, -1.94, -2.02], ["Al", 7.96, -12.0, 0.04], ["Al", 9.95, -9.98, 0.04], ["Al", 11.94, -7.97, 0.04], ["Al", 13.93, -5.97, 0.04], ["Al", 15.92, -3.97, 0.03], ["Al", 7.96, -14.03, 2.04], ["Al", 9.95, -12.0, 2.05], ["Al", 11.94, -9.99, 2.05], ["Al", 13.94, -7.99, 2.05], ["Al", 15.94, -5.99, 2.06], ["Al", 17.92, -3.99, 2.05], ["Al", 13.91, -9.98, 4.09], ["Al", 15.95, -8.01, 4.08], ["Al", 17.94, -6.02, 4.08], ["Al", 3.94, -5.99, -5.96], ["Al", 5.92, -3.99, -5.98], ["Al", 7.95, -1.98, -5.98], ["Al", 3.92, -7.94, -4.0], ["Al", 5.97, -5.96, -3.97], ["Al", 7.93, -3.96, -3.97], ["Al", 9.92, -1.95, -3.95], ["Al", 11.9, 0.02, -3.98], ["Al", 14.02, 1.98, -3.97], ["Al", 5.95, -7.97, -1.99], ["Al", 7.95, -5.97, -1.97], ["Al", 9.94, -3.97, -1.98], ["Al", 11.97, -1.94, -1.99], ["Al", 14.0, 0.04, -2.0], ["Al", 5.96, -9.98, 0.03], ["Al", 7.95, -7.99, 0.03], ["Al", 9.94, -5.97, 0.04], ["Al", 11.95, -3.96, 0.02], ["Al", 13.94, -1.94, 0.02], ["Al", 15.94, 0.06, 0.07], ["Al", 5.97, -12.01, 2.04], ["Al", 7.97, -10.0, 2.04], ["Al", 9.94, -7.98, 2.04], ["Al", 11.94, -5.98, 2.04], ["Al", 13.94, -3.99, 2.04], ["Al", 15.93, -1.99, 2.04], ["Al", 7.95, -12.02, 4.02], ["Al", 9.95, -10.0, 4.08], ["Al", 11.93, -8.01, 4.05], ["Al", 13.92, -6.01, 4.07], ["Al", 15.94, -4.0, 4.06], ["Al", 13.88, -8.01, 6.11], ["Al", 15.93, -6.03, 6.08], ["Al", 17.96, -4.03, 6.09], ["Al", 2.0, -4.02, -5.94], ["Al", 3.93, -4.0, -3.97], ["Al", 5.93, -1.98, -3.95], ["Al", 7.91, 0.04, -3.89], ["Al", 3.92, -6.02, -2.04], ["Al", 5.88, -3.94, -1.98], ["Al", 7.93, -1.99, -1.94], ["Al", 9.92, 0.07, -1.96], ["Al", 11.99, 1.99, -2.02], ["Al", 13.97, 3.98, -1.96], ["Al", 3.96, -7.98, 0.0], ["Al", 5.94, -5.96, 0.02], ["Al", 7.88, -3.93, 0.02], ["Al", 9.96, -1.94, 0.01], ["Al", 11.95, 0.1, 0.05], ["Al", 13.99, 2.04, 0.05], ["Al", 5.98, -8.0, 2.04], ["Al", 7.95, -5.97, 2.03], ["Al", 9.94, -3.99, 2.03], ["Al", 11.95, -2.0, 2.02], ["Al", 13.91, 0.07, 2.01], ["Al", 5.99, -10.01, 4.05], ["Al", 7.98, -8.0, 4.05], ["Al", 9.97, -6.0, 4.07], ["Al", 11.96, -4.0, 4.04], ["Al", 13.94, -1.99, 4.02], ["Al", 15.93, 0.04, 3.99], ["Al", 6.02, -11.97, 6.1], ["Al", 7.99, -10.04, 6.07], ["Al", 9.97, -8.04, 6.15], ["Al", 11.93, -6.07, 6.11], ["Al", 13.93, -4.04, 6.06], ["Al", 15.93, -2.01, 6.03], ["Al", 13.91, -6.09, 8.08], ["Al", 15.95, -4.04, 8.07], ["Al", 2.04, -3.97, -2.0], ["Al", 5.86, -0.03, -1.94], ["Al", 3.98, -4.01, -0.02], ["Al", 5.66, -1.9, -0.03], ["Al", 7.94, 0.04, -0.03], ["Al", 9.95, 1.99, 0.01], ["Al", 11.95, 3.9, 0.04], ["Al", 3.98, -6.03, 2.03], ["Al", 5.91, -3.91, 1.99], ["Al", 7.94, -1.95, 1.97], ["Al", 9.99, 0.07, 1.99], ["Al", 3.99, -8.01, 4.06], ["Al", 5.96, -5.97, 4.02], ["Al", 7.95, -3.98, 4.01], ["Al", 9.97, -1.97, 3.99], ["Al", 11.95, 0.05, 3.95], ["Al", 6.02, -8.04, 6.08], ["Al", 7.99, -6.0, 6.04], ["Al", 9.98, -4.02, 6.04], ["Al", 11.95, -2.0, 6.02], ["Al", 6.13, -10.09, 8.12], ["Al", 7.95, -8.01, 8.09], ["Al", 10.0, -6.07, 8.06], ["Al", 2.31, -1.92, 0.0], ["Al", 5.98, 1.96, -0.05], ["Al", 2.09, -3.91, 1.97], ["Al", 5.84, -0.06, 1.92], ["Al", 3.98, -3.95, 3.98], ["Al", 4.0, -6.03, 6.05], ["Al", 4.02, -8.06, 8.07], ["Al", 0.04, -0.09, 0.02], ["Rh", 15.93, 0.05, -3.97], ["Rh", 11.93, -8.04, 8.08], ["Rh", 3.95, -2.09, -2.12], ["Rh", 11.94, 2.0, 2.03], ["Rh", 4.01, 0.2, -0.02], ["Rh", 4.01, -2.05, 2.12]]}, "run_times": ["relaxations with the learned potential PET-MAD, and not DFT, 4 runs (208 atoms): 21 to 49 s each on 4 vCPUs (AMD EPYC, Intel Xeon).", "PBEsol relaxation, in VASP, 4 runs (208 atoms): 243 to 771 s each on 32 vCPUs (AMD EPYC, Intel Xeon).", "r²SCAN single point with optical matrix elements, in VASP, 6 runs (208 atoms): 614 to 1,567 s each on 32 vCPUs (AMD EPYC, Intel Xeon).", "PBEsol single point with optical matrix elements, in VASP, 6 runs (208 atoms): 307 to 825 s each on 32 vCPUs (AMD EPYC, Intel Xeon).", "LDA single point with optical matrix elements, in VASP, 6 runs (208 atoms): 200 to 846 s each on 32 vCPUs (AMD EPYC, Intel Xeon)."]}